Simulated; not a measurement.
{"material": "amorphous SiO₂/largely crystalline HfO₂ with an oxide layer of 75% Ga and 25% Sm", "family": "dipole layers between amorphous silica and largely crystalline hafnia", "design": {"dopant": "Ga", "codopant": "Sm", "share": 25}, "added_cations_1e14_per_cm2": {"Ga": 5.44, "Sm": 1.81}, "method": "Learned potentials made this structure. NEP89 quenched the two films, and PET-MAD relaxed them, and then, with every mass set to 25 u, melted the middle of the stack at 5000 K, held it at 3200 K for 4.5 ps, cooled it to 1400 K in 9 ps and then to 100 K, and relaxed it. r²SCAN in our DFT code at 500 eV (PAW, Γ point, dipole correction) then relaxed it for up to 12 steps, towards 0.12 eV/Å. Atoms tagged 0 stayed where the potentials put them, and those tagged 2 moved as one body. The undoped stacks' and crystalline oxides' values were calculated beforehand in our DFT code, with the same PAW files. A threshold shift is the vacuum step of a blank, which is the same stack with a layer of HfO₂, less this stack's. The learned potential is poor for open 4f shells, so it melted Y in place of Sm, and only the DFT relaxation tells the two apart. There Sm is trivalent, with its 4f electrons held in the core, so their levels are left out of the gap.", "check_against_measurements": "This method missed its check: for six elements, differences between mean shifts were 0.32 V off, where 0.25 was allowed and predicting no change gives 0.44. That supports a large change's direction, and not its size. The other quantities are unchecked. No measured shift was compared for Ga. No measured shift was compared for Sm.", "limits": "There is no silicon channel, gate metal or fixed charge, and the layer was put at the interface by hand. The potentials have no explicit long-range electrostatics. PET-MAD's energies favour large dipoles more than r²SCAN's do, so it probably exaggerates differences between layers. The slab's free faces can set its gap. The melt's height is fixed by an assumed volume for each oxide, which the added thickness mostly repeats.", "note": "This is one small glass. Its step scatters from glass to glass by 0.6 to 1.2 V, depending on the layer, so only the mean of many is a prediction. A state's shares are as our DFT code divides it among the atoms, and another division would give other shares.", "caution": "Some of these results are doubtful; see the notes after them.", "zero_of_the_shifts": "The blank only adds HfO₂ to HfO₂, which should shift nothing, yet its vacuum step lies 0.26 ± 0.05 V from that of the stack with no layer, for an unknown cause. So the zero of these shifts is unsure by about that much, and those from the blank were mostly more negative than the measured ones. This layer's mean shift is negative from the blank and positive from the stack with no layer, so the calculation doesn't show which way it moves a threshold.", "threshold_shift_of_all_cells_V": {"mean": -0.118, "standard_error": 0.086, "cells": 127, "mean_from_the_stack_with_no_layer": 0.145}, "r2SCAN": {"vacuum_step_hafnia_less_silica_eV": -0.247, "slab_gap_eV": 4.087, "highest_filled_state_shares": {"Si": 0.0, "O": 0.95, "Hf": 0.01, "Sm": 0.01, "Ga": 0.02}, "lowest_empty_state_shares": {"Si": 0.01, "O": 0.51, "Hf": 0.41, "Sm": 0.0, "Ga": 0.06}, "threshold_shift_V": -0.15, "largest_force_left_eV_per_angstrom": 0.07, "dopants": {"Ga": {"effective_coordination_number": 4.33, "oxygen_bond_angstrom": 1.89, "share_of_its_oxygens_on_Si": 0.25, "share_of_its_oxygens_on_Hf": 0.67}, "Sm": {"effective_coordination_number": 6.46, "oxygen_bond_angstrom": 2.395, "share_of_its_oxygens_on_Si": 0.69, "share_of_its_oxygens_on_Hf": 0.38}}, "Si_O_Si_bridges": 42, "oxygens_on_one_Si": 12, "O_O_bonds": 0}, "structure_from_the_learned_potentials": {"cell_angstrom": [10.5, 10.5, 30.0], "elements": "Si O O Si Si Si Si O O Si Si O Si O O O O O O Si O O Si O O O O Si O Si O Si O O O O O O Si O O O Si O Si O Si Si O Si O Si Si O O Si O O O O O O O Si O Si O O O O O O O O O O Hf O O O O O O Hf Hf O Hf Hf Hf Hf O Hf O O Hf Hf Hf O O O O O O Hf Hf O O O O O O O Hf O O Hf O O O O O Hf O Hf O O O O O O O Hf O Hf O Hf Hf O O O Hf O Hf Hf Sm O Ga O Ga O O Ga O O O O O Ga Sm O O Ga Ga O", "tags": "11100111110010101000110110011010100010101011100001110010100110110111010111121121121111111211121121112122112111212211122121112212122112112111221111111111111111111111", "positions_angstrom": [[1.161, 8.969, 12.117], [4.598, 5.172, 10.58], [2.425, 9.769, 11.51], [3.596, 3.694, 6.831], [5.059, 10.08, 8.651], [7.157, 5.863, 13.627], [2.251, 9.038, 14.898], [10.373, 9.913, 12.304], [3.718, 8.527, 15.182], [4.083, 9.091, 11.484], [6.963, 6.134, 8.419], [6.933, 4.547, 8.709], [9.129, 10.143, 11.272], [4.485, 0.013, 5.441], [7.462, 6.811, 12.364], [4.47, 0.942, 7.955], [6.65, 10.216, 14.598], [0.477, 1.61, 8.098], [4.698, 9.013, 7.504], [1.615, 8.083, 7.29], [3.718, 7.49, 11.456], [10.277, 5.913, 9.583], [4.222, 6.594, 6.784], [2.042, 5.314, 11.057], [1.235, 8.286, 16.039], [10.227, 4.294, 7.44], [6.672, 10.283, 8.818], [10.159, 7.787, 15.616], [7.164, 1.404, 17.402], [5.058, 1.201, 6.438], [6.055, 4.749, 13.188], [3.952, 9.093, 6.04], [9.883, 0.124, 9.908], [4.401, 7.62, 5.504], [2.312, 8.982, 6.081], [0.42, 6.954, 7.218], [0.833, 7.688, 11.172], [8.428, 6.353, 7.716], [4.57, 3.687, 9.884], [5.656, 6.439, 7.527], [4.356, 9.964, 12.854], [4.059, 3.789, 8.379], [1.876, 3.52, 10.849], [3.419, 2.938, 10.792], [7.34, 3.28, 9.71], [4.502, 2.638, 5.987], [7.608, 0.792, 7.919], [0.862, 3.185, 7.915], [8.03, 2.126, 8.79], [7.177, 7.819, 11.137], [2.94, 8.334, 18.349], [0.514, 6.14, 10.991], [9.959, 5.845, 7.957], [2.048, 3.235, 6.815], [8.511, 8.683, 10.918], [10.395, 0.1, 8.352], [6.844, 7.042, 9.762], [1.39, 3.783, 9.342], [3.802, 5.15, 6.183], [4.326, 9.769, 10.016], [5.986, 8.837, 11.614], [8.996, 0.065, 7.49], [2.093, 0.172, 14.858], [3.598, 5.903, 11.636], [0.916, 9.347, 8.091], [10.023, 5.144, 13.827], [5.826, 2.733, 10.039], [7.971, 0.532, 12.01], [6.688, 1.162, 6.603], [6.891, 6.634, 14.989], [2.917, 7.122, 7.699], [10.355, 5.436, 12.26], [10.029, 0.942, 16.802], [9.871, 7.233, 17.129], [9.286, 9.033, 15.188], [6.78, 0.229, 24.559], [4.483, 8.43, 19.542], [10.222, 6.557, 14.603], [8.71, 6.005, 22.919], [4.99, 6.653, 18.441], [2.148, 0.695, 18.004], [9.974, 3.965, 22.178], [5.987, 8.637, 16.878], [7.88, 3.184, 18.61], [8.735, 7.954, 18.774], [6.071, 3.121, 15.18], [0.104, 0.38, 18.665], [6.374, 5.647, 19.635], [0.259, 2.343, 21.238], [5.308, 5.805, 23.428], [9.153, 7.558, 20.779], [5.62, 2.23, 21.635], [7.472, 6.573, 18.11], [3.62, 9.397, 23.387], [7.043, 0.036, 19.365], [10.38, 5.913, 21.543], [7.646, 7.583, 22.213], [3.542, 10.016, 20.611], [5.503, 1.728, 12.708], [5.124, 10.387, 18.805], [6.692, 4.807, 24.403], [9.841, 2.355, 19.297], [0.412, 7.506, 22.683], [5.54, 9.848, 23.368], [1.333, 7.352, 18.072], [6.281, 6.129, 21.616], [7.454, 2.672, 22.469], [3.916, 2.138, 20.455], [8.084, 4.616, 19.955], [0.209, 6.015, 19.399], [2.032, 2.468, 22.304], [9.017, 10.268, 20.062], [2.784, 0.54, 22.131], [6.106, 7.876, 23.539], [1.311, 2.623, 11.985], [8.287, 0.116, 15.89], [0.283, 8.814, 19.059], [6.425, 0.261, 21.752], [4.666, 4.092, 22.406], [6.16, 4.16, 18.181], [3.554, 6.537, 23.931], [2.99, 4.068, 21.288], [6.751, 8.45, 20.043], [2.613, 1.664, 16.184], [8.589, 9.263, 22.83], [9.933, 0.797, 22.274], [4.477, 0.693, 16.13], [8.945, 2.392, 24.508], [1.584, 8.403, 13.57], [1.881, 5.631, 21.896], [4.5, 1.283, 22.955], [4.033, 4.794, 17.911], [0.191, 3.897, 14.531], [8.222, 0.921, 23.389], [3.998, 2.854, 17.309], [10.219, 9.382, 21.572], [8.346, 4.048, 23.604], [1.148, 0.659, 20.43], [1.482, 3.574, 19.948], [6.838, 1.969, 19.924], [2.504, 7.664, 22.686], [1.499, 9.595, 22.435], [4.582, 4.324, 14.523], [0.49, 4.164, 18.322], [3.236, 1.444, 12.72], [8.281, 9.647, 17.821], [5.624, 2.081, 16.577], [3.54, 5.393, 13.13], [6.121, 6.852, 16.666], [4.307, 4.774, 19.909], [8.071, 3.537, 11.086], [3.524, 0.784, 19.223], [1.19, 2.99, 16.824], [3.723, 7.51, 21.128], [8.422, 4.822, 13.821], [2.092, 5.432, 17.73], [4.679, 5.54, 16.125], [5.154, 9.56, 15.591], [7.42, 2.762, 13.066], [3.255, 2.771, 14.535], [8.667, 1.805, 14.816], [6.233, 10.49, 12.757], [9.958, 2.749, 15.811], [9.242, 3.865, 17.22]]}, "structure_after_r2SCAN": {"cell_angstrom": [10.5, 10.5, 30.0], "elements": "Si O O Si Si Si Si O O Si Si O Si O O O O O O Si O O Si O O O O Si O Si O Si O O O O O O Si O O O Si O Si O Si Si O Si O Si Si O O Si O O O O O O O Si O Si O O O O O O O O O O Hf O O O O O O Hf Hf O Hf Hf Hf Hf O Hf O O Hf Hf Hf O O O O O O Hf Hf O O O O O O O Hf O O Hf O O O O O Hf O Hf O O O O O O O Hf O Hf O Hf Hf O O O Hf O Hf Hf Sm O Ga O Ga O O Ga O O O O O Ga Sm O O Ga Ga O", "tags": "11100111110010101000110110011010100010101011100001110010100110110111010111121121121111111211121121112122112111212211122121112212122112112111221111111111111111111111", "positions_angstrom": [[1.224, 8.92, 12.088], [4.637, 5.178, 10.546], [2.478, 9.738, 11.496], [3.596, 3.694, 6.831], [5.059, 10.08, 8.651], [7.232, 5.872, 13.609], [2.381, 8.959, 14.829], [10.427, 9.847, 12.289], [3.841, 8.434, 15.118], [4.145, 9.043, 11.478], [6.963, 6.134, 8.419], [6.933, 4.547, 8.709], [9.186, 10.092, 11.255], [4.485, 0.013, 5.441], [7.563, 6.806, 12.342], [4.47, 0.942, 7.955], [6.763, 10.11, 14.581], [0.477, 1.61, 8.098], [4.698, 9.013, 7.504], [1.615, 8.083, 7.29], [3.756, 7.456, 11.443], [10.283, 5.909, 9.568], [4.222, 6.594, 6.784], [2.07, 5.308, 11.028], [1.361, 8.238, 15.979], [10.227, 4.294, 7.44], [6.672, 10.283, 8.818], [10.296, 7.732, 15.544], [7.299, 1.315, 17.287], [5.058, 1.201, 6.438], [6.13, 4.768, 13.157], [3.952, 9.093, 6.04], [9.922, 0.126, 9.911], [4.401, 7.62, 5.504], [2.312, 8.982, 6.081], [0.42, 6.954, 7.218], [0.888, 7.67, 11.112], [8.428, 6.353, 7.716], [4.593, 3.691, 9.874], [5.656, 6.439, 7.527], [4.42, 9.864, 12.866], [4.059, 3.789, 8.379], [1.884, 3.516, 10.834], [3.434, 2.961, 10.783], [7.365, 3.296, 9.694], [4.502, 2.638, 5.987], [7.608, 0.792, 7.919], [0.862, 3.185, 7.915], [8.03, 2.126, 8.79], [7.241, 7.794, 11.113], [3.08, 8.216, 18.225], [0.544, 6.129, 10.957], [9.959, 5.845, 7.957], [2.048, 3.235, 6.815], [8.574, 8.646, 10.849], [10.395, 0.1, 8.352], [6.85, 7.023, 9.76], [1.39, 3.783, 9.342], [3.802, 5.15, 6.183], [4.357, 9.751, 10.022], [6.043, 8.797, 11.581], [8.996, 0.065, 7.49], [2.206, 0.089, 14.781], [3.628, 5.875, 11.61], [0.916, 9.347, 8.091], [10.104, 5.103, 13.781], [5.857, 2.75, 10.065], [8.022, 0.459, 11.991], [6.688, 1.162, 6.603], [6.949, 6.686, 14.943], [2.917, 7.122, 7.699], [10.375, 5.417, 12.207], [10.204, 0.845, 16.698], [9.99, 7.171, 17.045], [9.428, 8.966, 15.082], [6.929, 0.109, 24.439], [4.635, 8.343, 19.394], [10.401, 6.491, 14.554], [8.858, 5.885, 22.799], [5.115, 6.504, 18.358], [2.271, 0.585, 17.913], [10.123, 3.845, 22.058], [5.988, 8.534, 16.942], [8.01, 3.066, 18.492], [8.851, 7.862, 18.682], [6.156, 3.054, 15.106], [0.242, 0.27, 18.567], [6.496, 5.491, 19.534], [0.402, 2.224, 21.13], [5.456, 5.686, 23.308], [9.287, 7.432, 20.671], [5.761, 2.13, 21.528], [7.597, 6.466, 18.027], [3.769, 9.277, 23.267], [7.18, -0.065, 19.288], [10.519, 5.798, 21.436], [7.795, 7.464, 22.093], [3.663, 9.905, 20.474], [5.562, 1.647, 12.668], [5.267, 10.32, 18.715], [6.841, 4.687, 24.282], [9.975, 2.23, 19.19], [0.561, 7.386, 22.563], [5.689, 9.728, 23.248], [1.461, 7.261, 17.977], [6.437, 6.0, 21.498], [7.602, 2.552, 22.349], [4.056, 2.025, 20.357], [8.229, 4.491, 19.839], [0.347, 5.911, 19.298], [2.18, 2.348, 22.184], [9.144, 10.136, 19.956], [2.933, 0.42, 22.011], [6.254, 7.756, 23.419], [1.276, 2.598, 11.925], [8.436, 0.043, 15.808], [0.429, 8.702, 19.003], [6.574, 0.141, 21.631], [4.814, 3.972, 22.285], [6.292, 4.021, 18.064], [3.702, 6.417, 23.811], [3.125, 3.944, 21.191], [6.89, 8.356, 19.931], [2.732, 1.57, 16.119], [8.737, 9.143, 22.71], [10.081, 0.677, 22.154], [4.595, 0.612, 16.04], [9.093, 2.272, 24.388], [1.687, 8.323, 13.513], [2.029, 5.511, 21.776], [4.649, 1.163, 22.835], [4.123, 4.678, 17.828], [0.272, 3.823, 14.417], [8.371, 0.801, 23.269], [4.114, 2.723, 17.282], [10.373, 9.259, 21.455], [8.495, 3.928, 23.484], [1.279, 0.546, 20.317], [1.625, 3.462, 19.832], [6.985, 1.868, 19.826], [2.652, 7.544, 22.566], [1.647, 9.475, 22.315], [4.662, 4.259, 14.455], [0.612, 4.076, 18.234], [3.242, 1.372, 12.671], [8.425, 9.549, 17.701], [5.743, 1.998, 16.502], [3.574, 5.311, 13.082], [6.211, 6.766, 16.639], [4.442, 4.639, 19.805], [8.163, 3.58, 11.02], [3.665, 0.698, 19.108], [1.336, 2.93, 16.719], [3.882, 7.419, 21.0], [8.496, 4.845, 13.847], [2.205, 5.341, 17.63], [4.774, 5.433, 16.056], [5.27, 9.458, 15.585], [7.539, 2.708, 13.023], [3.33, 2.722, 14.513], [8.821, 1.726, 14.749], [6.285, 10.418, 12.758], [10.115, 2.671, 15.723], [9.378, 3.768, 17.121]]}, "notes_on_the_results": {"known_limit": "Where our DFT code holds a lanthanide's 4f shell in the core, it uses pslibrary's PAW files with an added f projector. That projector was set by agreement with VASP, so a repeat in VASP isn't wholly independent. "}, "run_times": ["melt and quench of 2 cells with the learned potential PET-MAD, 64 runs (164 atoms): 2,119 to 5,181 s each on 4 vCPUs (AMD EPYC, Intel Xeon).", "r²SCAN relaxation in our DFT code, 128 runs (164 atoms): 123 to 855 s each on 16 vCPUs (AMD EPYC, Intel Xeon).", "HSE06 single point in our DFT code, 4 runs (164 atoms): 440 to 937 s each on 16 vCPUs (AMD EPYC, Intel Xeon)."]}